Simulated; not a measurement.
{"formula": "CsPtS2", "space_group": "Cmcm", "property": "orbital make-up of the electronic states", "method": {"name": "r²SCAN+rVV10, with Löwdin's projections of the states", "program": "our DFT code", "known_error": "In our tests on 61 crystals, our DFT code and VASP agreed within 0.05 eV on a centre and 1 point on a share nine times in ten, but another choice of orbitals often changes a share by 10 to 60% of itself, and typically moves a centre by 0.1 eV, or by 0.3 for an early metal's d and 0.7 for a metal's p."}, "notes": ["Our DFT code projects the states on free atoms' orbitals, made orthogonal by Löwdin's method, and our own script averages over energy, so counts and shares are approximate.", "A shell's centre is the mean energy of the middle 80% of its filled states, over all its element's atoms, and its marks are the means around their 10% and 90% points. Its count includes its share of the bonds, so a formally empty shell has one too.", "Energies are from the valence-band top, and states are counted down to −12 eV, or −17 for Cs 5p and S 3p. A shell may have gaps between its marks, so its centre is a mean and needn't be a level. Weight in a distant band can pull a mark far out, and the centre too.", "The shares of the highest filled and the lowest empty state are means over any states that are degenerate with them. Those within 0.3 eV can differ, since a flatter band nearby can outweigh that state.", "The rest of the states lies in shells that aren't named, such as most elements' outer s, or in no orbital, as between the atoms. Most metals' empty p shells aren't projected on, so their neighbours' counts and shares take in part of that weight.", "The empty d shell of Cs isn't projected on, so the other atoms' shares take in part of that weight.", "These states are calculated without spin–orbit coupling, which would split Cs 5p and Pt 5d.", "The remaining notes are on the crystal's structure and ground state.", "r²SCAN+rVV10 can choose the wrong magnetic order, or give one to a crystal that really has none."], "caution": "The crystal's structure or ground state is in some doubt; see the notes after the results.", "values": {"filled_shells": {"Cs 5p": {"electrons_per_atom": 6.0, "centre_eV": -8.17, "lower_mark_eV": -8.2, "upper_mark_eV": -7.9}, "Pt 5d": {"electrons_per_atom": 8.4, "centre_eV": -3.02, "lower_mark_eV": -5.5, "upper_mark_eV": -0.9}, "S 3p": {"electrons_per_atom": 4.7, "centre_eV": -2.68, "lower_mark_eV": -5.6, "upper_mark_eV": -0.6}}, "shares_within_0.3_eV_of_the_valence_band_top_percent": {"S 3p": 62, "Pt 5d": 34, "the rest": 4}, "shares_within_0.3_eV_of_the_conduction_band_bottom_percent": {"S 3p": 61, "Pt 5d": 35, "the rest": 4}, "shares_of_the_highest_filled_state_percent": {"S 3p": 64, "Pt 5d": 33, "the rest": 3}, "shares_of_the_lowest_empty_state_percent": {"S 3p": 61, "Pt 5d": 34, "the rest": 4}}, "structure": {"cell": {"a": 6.185, "b": 13.271, "c": 6.939}, "sites": [["Cs", "4c", 0, 0.1574, 0.25], ["Pt", "4c", 0, 0.4986, 0.25], ["S", "8f", 0, 0.3861, 0.5018]], "relaxed_in": "r²SCAN+rVV10", "starting_structure": "a calculated one from the Alexandria database"}, "ground_state": {"method": "r²SCAN+rVV10", "program": "our DFT code", "energy_above_hull_meV_per_atom": 151, "magnetic_order": "antiferromagnetic"}, "notes_on_the_results": {"notes": ["The highest energy at which Cs 5p holds most of the states is −8.04 eV, and the next band begins 1.70 eV above that.", "The remaining notes are on the crystal's structure and ground state.", "In its magnetic order, a distortion strains the crystal by up to 0.3% and shifts atoms by up to 0.03 Å, which is averaged out in the structure that is given.", "In r²SCAN+rVV10, a gap as narrow as this crystal's is often half the real one, or less."]}, "run_times": {"this_property": ["Our DFT code, r²SCAN+rVV10 single point with density of states (16 atoms, 5×5×5 k-mesh, 10×10×10 k-mesh for the density of states, spin-polarised): 3.0 min on 16 vCPUs (AMD EPYC)."]}}